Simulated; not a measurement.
{"formula": "InAl3P4", "space_group": "P-43m", "property": "a dopant's or impurity's charge states, levels and formation energy", "of": {"defect": "Sc on In's site"}, "series": ["Guests on In's site in InAl3P4 (P-43m)", "Sc on In's site in different crystals"], "results": {"r²SCAN": {"method": {"name": "r²SCAN supercell at one k-point, searched from several starting structures in PBEsol, corrected for its size, and set against HSE06's band edges, with the energies of the states that are stable or nearly so from a larger supercell of 96 atoms", "program": "VASP 6.6.1 for the supercells and the alignment of the band edges, and our DFT code for the host's permittivities, gap in HSE06 and competing phases, with our own scripts for the search, the relaxations and the size correction", "known_error": "As it's run here, against 16 measured levels of s and p elements on a site (12 in Si or Ge), this method was 0.09 eV off on average, or 7% of the gap (34% at worst), where guessing mid-gap is 31% off. That passed our mark. It gave no value for 2 more. The tests of the method as it's run here weren't blind: the calculation, and our rules for which values count, were refined after results on those cases had been seen, though nothing was fitted to them. Formation energies were checked only for 8 interstitial 3d metals in Si, and were 0.43 eV (16%) from measured ones on average, and mostly too low.", "formation_energies": "They are VASP's, all lowered by 0.03 eV, which is our DFT code's difference from it on single points at a charge of 0, each with its own elements. That is because VASP's PAW files here are lighter."}, "values": {"host_band_gap_in_HSE06_eV": 2.4, "stable_charges": [0], "transition_levels": [], "formation_energy_with_fermi_level_at_valence_band_top_eV": {"0": 1.52, "-1": 4.23, "-2": 7.31}, "formation_energy_with_fermi_level_in_mid_gap_eV": 1.52, "growth_for_these_energies": {"favours_the_defect": "most", "chemical_potentials_from_elements_at_0_K_eV": {"Sc": -2.64, "In": 0.0}, "in_equilibrium_with": ["the phases into which the crystal would decompose, in its place", "solid InP from the Materials Project", "solid ScP from the Materials Project"]}}, "bader_charges": {"method": "Bader's partition of r²SCAN's density in our DFT code, on VASP's structures and spins, in units of e. They are usually much smaller than formal charges.", "by_the_cell's_charge": {"0": {"guest": 1.73, "atom_that_it_replaces": 0.95, "nearest_neighbours": [{"element": "P", "count": 4, "mean_charge": -2.08, "in_the_perfect_crystal": -1.89}]}}}, "second_code": {"method": "Our DFT code repeated the stable states in r²SCAN as single points on VASP's structures and spins, with its own PAW files and its own energies of the elements. It then searched each for a lower electronic state, with the spin free and the atoms held. The structures, the band edges, any change in a larger supercell and any hydrogen-like estimate are taken from the first calculation, so those aren't checked.", "formation_energy_from_the_elements_in_mid_gap": {"VASP_eV": -1.09, "dft_eV": -1.12, "difference_as_percent": -2.3}, "search_by_charge": {"0": "It found no state more than 0.05 eV lower."}}}, "HSE06": {"method": {"name": "HSE06 supercell at one k-point, with the atoms relaxed from where r²SCAN left them after a search in PBEsol, and corrected for its size, with r²SCAN's changes of energy in a larger supercell of 96 atoms", "program": "Our DFT code, after the semilocal runs in VASP 6.6.1, with our own scripts for the search, the relaxations and the size correction", "known_error": "As it's run here, against 18 measured levels of s and p elements on a site (13 in Si or Ge), this method was 0.08 eV off on average, or 9% of the gap (36% at worst), and mostly too high, where guessing mid-gap is 32% off. That passed our mark. The tests of the method as it's run here weren't blind: the calculation, and our rules for which values count, were refined after results on those cases had been seen, though nothing was fitted to them."}, "values": {"host_band_gap_eV": 2.4, "stable_charges": [0], "transition_levels": []}}, "DD-RSH-CAM": {"method": {"name": "DD-RSH-CAM supercell at one k-point, with the atoms relaxed from where r²SCAN left them after a search in PBEsol, and corrected for its size, with r²SCAN's changes of energy in a larger supercell of 96 atoms", "program": "Our DFT code, after the semilocal runs in VASP 6.6.1, with our own scripts for the search, the relaxations and the size correction", "known_error": "As it's run here, against 16 measured levels of s and p elements on a site (13 in Si or Ge), this method was 0.10 eV off on average, or 10% of the gap (42% at worst), and mostly too high, where guessing mid-gap is 31% off. That passed our mark. It gave no value for 2 more. The tests of the method as it's run here weren't blind: the calculation, and our rules for which values count, were refined after results on those cases had been seen, though nothing was fitted to them."}, "values": {"host_band_gap_eV": 2.55, "stable_charges": [0], "transition_levels": []}}}, "agreement": "The functionals r²SCAN, HSE06 and DD-RSH-CAM agree that this defect stays neutral, with no donor or acceptor level. These results aren't independent: the hybrids start from r²SCAN's structures and spins, or from each other's, and try no other charge, and r²SCAN takes HSE06's band edges.", "formation_energy_from_the_elements_in_mid_gap": {"about": "The guest comes from its element at 0 K, and any atom that it replaces returns to its own, so no compound limits their chemical potentials. The Fermi level is in the middle of HSE06's gap, and each method has its own lowest charge there. The elements have r²SCAN's structures and magnetic orders in each method, but for weak moments and moves worth under 0.05 eV, and any change that r²SCAN found in a larger supercell is added in each. Unless it's noted otherwise, the r²SCAN and rev-vdW-DF2 values are VASP's, shifted by our DFT code's difference from it on single points in r²SCAN. The HSE06 value comes from the same code and supercells as its levels, with no dispersion forces. The rev-vdW-DF2 value comes from single points in VASP on r²SCAN's structures and spins, at each charge within 0.5 eV of the lowest in r²SCAN. HSE06's and rev-vdW-DF2's formation energies haven't been checked against measurements. HSE06's value rests on elemental Sc, and a hybrid is poorly suited to a metal with partly filled d bands.", "r²SCAN": {"program": "VASP, shifted towards our DFT code", "charge": 0, "energy_eV": -1.12}, "HSE06": {"program": "our DFT code", "charge": 0, "energy_eV": -1.22, "by_charge_with_fermi_level_at_valence_band_top_eV": {"0": -1.22}}, "rev-vdW-DF2": {"program": "VASP, shifted towards our DFT code", "charge": 0, "energy_eV": -1.11}, "agreement": {"on_the_sign": "they agree", "spread_eV": 0.11, "spread_as_percent_of_the_mean_size": 10}}, "explaining_quantities": {"about": "These are for the first supercell, and the charges that came out stable, except those whose energy is only an estimate. Each functional relaxes from the last one's structure, and stops once it's predicted to gain under 8 meV more (16 in r²SCAN, after its first step), so distances may be a few hundredths of an Å off its own minimum, or still the last one's. One k-point can split bonds that should be equal, by as much as 6% for a soft centre in a narrow gap, and so a splitting of that size doesn't show a real distortion. A guest's move off its site may be false too. Orbitals are Kohn–Sham ones at the supercell's one k-point, which misses the band edges, and count from that functional's own valence-band top with no correction for the cell's charge, so they aren't transition levels. The nearest atoms needn't all be bonded.", "host_band_edges_on_r²SCAN's_structure_with_the_mean_potentials_aligned": {"r²SCAN": {"valence_band_top_eV": 0.0, "conduction_band_bottom_eV": 2.06}, "HSE06": {"valence_band_top_eV": -0.28, "conduction_band_bottom_eV": 2.12}}, "host_static_permittivity_in_r²SCAN_principal_values": [10.2, 10.2, 10.2], "r²SCAN": {"moments_and_shares": "within VASP's atomic spheres", "nearest_atoms_of_the_replaced_atom_Å": {"P": [2.52, 2.52, 2.52, 2.52]}, "by_charge": {"0": {"nearest_atoms_Å": {"P": [2.54, 2.54, 2.54, 2.55]}, "guest_off_its_site_Å": 0.01, "largest_move_of_a_host_atom_Å": 0.03, "the_cell's_moment_μB": 0, "highest_filled_orbital": {"eV": -0.43, "percent_on_the_guest": 6}, "lowest_empty_orbital": {"eV": 2.33, "percent_on_the_guest": 49}}}}, "HSE06": {"moments_and_shares": "Hirshfeld's and Voronoi's, in our DFT code", "nearest_atoms_of_the_replaced_atom_Å": {"P": [2.52, 2.52, 2.52, 2.52]}, "by_charge": {"0": {"nearest_atoms_Å": {"P": [2.52, 2.52, 2.52, 2.52]}, "guest_off_its_site_Å": 0.01, "largest_move_of_a_host_atom_Å": 0.01, "the_cell's_moment_μB": 0, "highest_filled_orbital": {"eV": -0.47, "percent_on_the_guest": 2}, "lowest_empty_orbital": {"eV": 2.73, "percent_on_the_guest": 13}}}}, "DD-RSH-CAM": {"moments_and_shares": "Hirshfeld's and Voronoi's, in our DFT code", "nearest_atoms_of_the_replaced_atom_Å": {"P": [2.52, 2.52, 2.52, 2.52]}, "by_charge": {"0": {"nearest_atoms_Å": {"P": [2.51, 2.51, 2.52, 2.52]}, "guest_off_its_site_Å": 0.01, "largest_move_of_a_host_atom_Å": 0.01, "the_cell's_moment_μB": 0, "highest_filled_orbital": {"eV": -0.47, "percent_on_the_guest": 2}, "lowest_empty_orbital": {"eV": 2.9, "percent_on_the_guest": 11}}}}}, "structure": {"host": {"relaxed_in": "r²SCAN", "relaxed_by": "our DFT code", "cell": {"a": 5.579}, "sites": [["In", "1a", 0, 0, 0], ["Al", "3c", 0, 0.5, 0.5], ["P", "4e", 0.261, 0.261, 0.261]], "starting_structure": "an ordered model of a disordered alloy, made by putting other elements into a structure from the Materials Project or the Crystallography Open Database and relaxing it with the learned potential PET-OMat"}, "defect_in_r²SCAN": {"supercell_vectors_Å": [[-5.579, -5.579, 5.579], [-5.579, 5.579, 5.579], [-5.579, 0.0, -11.159]], "the_16_nearest_atoms_from_the_guest_by_charge_Å": {"0": [["P", 1.47, 1.46, 1.47], ["P", -1.47, 1.46, -1.47], ["P", -1.46, -1.48, 1.46], ["P", 1.47, -1.48, -1.47], ["Al", 0.0, 2.79, 2.79], ["Al", -2.79, -0.01, 2.79], ["Al", -2.8, 2.79, 0.0], ["Al", 0.0, 2.79, -2.8], ["Al", 2.8, -0.01, 2.79], ["Al", 2.8, 2.79, 0.0], ["Al", 0.01, -2.8, 2.79], ["Al", 2.8, -0.01, -2.8], ["Al", -2.79, -0.01, -2.8], ["Al", -2.79, -2.81, -0.01], ["Al", 2.8, -2.8, 0.0], ["Al", 0.0, -2.8, -2.8]]}}}, "notes": {"on all the methods": ["Charges from +2 to −2 were calculated, in a supercell of 48 atoms whose images lie 9.7 Å apart. There, at one mean-value k-point, away from Γ, VASP relaxed 25 defect structures with PBEsol, and then, with r²SCAN, the best at each charge that the defect held. A relaxation stops, often at its first step in the second functional, once it is predicted to gain under 4 meV more in the first or 8 meV in the second (16 after its first step), and that gain is counted. One that runs out of steps may have up to 50 meV left. The size correction (after Kumagai and Oba) uses a static permittivity of 10.2. Of the structures in PBEsol, 8 began from random distortions, at charges of 0 and −1. Where PBEsol left other forms near the best there, the lowest few were relaxed in r²SCAN too. That stage found no clearly lower state that is counted.", "An electron that might trap itself beside it wasn't sought.", "Only the nearest neighbours are listed, so longer bonds may be left out.", "Every value leaves out spin–orbit coupling, which in r²SCAN narrows the host's gap by 0.04 eV (2%).", "The host was relaxed with its symmetry kept. On a coarser k-mesh that both codes took, VASP's gap with the supercell's PAW files differs from our DFT code's in HSE06 by +0.001 eV (+0.1%), and in DD-RSH-CAM by +0.004 eV (+0.1%).", "DD-RSH-CAM's share of exact exchange comes from the electronic permittivity in r²SCAN, and wasn't made self-consistent. Fitted to the screening in the random-phase approximation on r²SCAN's bands, its inverse range is 1.23 Å⁻¹.", "The search can still miss a lower structure. In 91 settled defects of a random sample, twelve further random starting structures at each charge that they held lowered the least energy at some Fermi level by over 0.1 eV in 11, in r²SCAN's first supercell. The median of those falls was 0.4 eV (17% of the gap), and the largest 1.9 eV. Counting unstable charges too, 27 of 424 states fell by over 0.1 eV. This record's values include no such further random structures.", "To scale any error here, 0.1 eV is 4.2% of this crystal's gap in HSE06. The tests and other runs of ours that the methods' notes cite mostly used earlier builds of the programs."], "on r²SCAN": ["Aligned by the mean electrostatic potential, HSE06's valence-band top lies 0.28 eV below r²SCAN's, and its conduction-band bottom 0.06 eV above r²SCAN's, whose gap is 2.06 eV with the supercell's settings. Unless it is said below, a deep level stays put while those edges move, so its depth changes by that edge's shift.", "With r²SCAN, VASP also relaxed the states that are stable or nearly so in a larger supercell, of 96 atoms whose images lie 13.7 Å apart, and corrected them likewise. That changed their energies by 0.00 eV at 0. The results include those changes, while the structures are the first cell's. Any other charge takes the change of the nearest one that was repeated. Counting from the valence-band top, the first cell alone gave no level in the gap.", "The defect is neutral at every Fermi level, with no level in the gap. No negative state was found to be stable in the gap (though the crossing (0/−1) lies only 0.31 eV inside the conduction band).", "At a charge of 0, it has 4 P at 2.54 Å, where In had 4 P at 2.52 Å.", "These energies put the crystal 12 meV per atom above its competing phases of other formulas, which is within the functional's error, so it is taken as level with them, which narrows the chemical potentials' range or fixes them.", "Where Sc has a partly filled d or f shell, its levels are less sure, since r²SCAN misplaces such a shell.", "With the Fermi level at the valence-band top, the formation energy is 3.07 eV at a charge of +2. By these runs that charge is never stable, and in a larger cell the defect may not keep it.", "At a charge of −2, where it isn't stable, the last carriers may be the band's own, which only so small a cell holds near the defect. HSE06 often makes so wide a gap too narrow, by a few tenths of an eV or, in the widest, by over 2 eV, so levels may lie further from one edge or both than is given, and one just inside the true gap may be missed. The edges' error also passes into the formation energies of charged states, and of those with a shallow or localised carrier.", "The chemical potentials rest on energies at 0 K in r²SCAN, by our DFT code, of the elements, the host and any competing phases, each relaxed within its symmetry and searched for lower magnetic states in small cells. Those phases were picked from lists of known and predicted crystals by earlier calculations and learned potentials' estimates, so one may have been missed. Unmeasured cells that seem to be only the host with a little of the guest weren't counted.", "The formation energy depends only on the difference between the two chemical potentials, and other pairs may give the same."], "on HSE06": ["Our DFT code then relaxed the perfect cell and four of the defect's structures in HSE06, on the same lattice. The perfect cell's atoms moved by up to 0.01 Å, which gained 0.00 eV, and the defect's structures were given the same moves beforehand. The valence-band top and the gap of 2.40 eV are HSE06's by our DFT code for the crystal's own cell, whose atoms were relaxed likewise, but on a k-mesh and with its symmetry kept. That hardly changed the gap.", "At each structure's end our DFT code searched for a lower electronic state, with the net spin free. The atoms were held in that search, so it can miss a state that is lower only once they have moved. For the states that count it found none more than 0.03 eV lower.", "With r²SCAN, VASP also relaxed the states that are stable or nearly so in a larger supercell, of 96 atoms whose images lie 13.7 Å apart, and corrected them likewise. That changed their energies by 0.00 eV at 0. HSE06 wasn't run in that cell, and its energies at those charges are given the same changes. Any other charge takes the change of the nearest one that was repeated.", "The defect is neutral at every Fermi level, with no level found in the gap. No positive state was found to be stable in the gap. No negative state was found to be stable in the gap (though the crossing (0/−1) lies only 0.29 eV inside the conduction band).", "Counting from the valence-band top, the study from r²SCAN's energies, in the same gap, has no level in the gap.", "At a charge of 0, it has 4 P at 2.52 Å, where In had 4 P at 2.52 Å.", "The defect's own relaxation in HSE06 gained 0.01 eV at +2, 0.01 eV at 0, 0.01 eV at −1 and 0.01 eV at −2.", "Where Sc has a partly filled d or f shell, its levels are less sure, since its starting structures and spins come from semilocal functionals, and a hybrid too can misplace such a shell.", "HSE06 often makes so wide a gap too narrow, by a few tenths of an eV or, in the widest, by over 2 eV, so levels may lie further from one edge or both than is given, and one just inside the true gap may be missed."], "on DD-RSH-CAM": ["Our DFT code then relaxed the perfect cell and four of the defect's structures in DD-RSH-CAM, on the same lattice. The perfect cell's atoms hardly moved. The valence-band top and the gap of 2.55 eV are DD-RSH-CAM's by our DFT code for the crystal's own cell, whose atoms were relaxed likewise, but on a k-mesh and with its symmetry kept. That hardly changed the gap. DD-RSH-CAM's share of exact exchange falls from 100% at short range to 13% at long range, which is the inverse of the crystal's electronic permittivity, and is half way between at 0.4 Å.", "At each structure's end our DFT code searched for a lower electronic state, with the net spin free. The atoms were held in that search, so it can miss a state that is lower only once they have moved. For the states that count it found none more than 0.03 eV lower.", "With r²SCAN, VASP also relaxed the states that are stable or nearly so in a larger supercell, of 96 atoms whose images lie 13.7 Å apart, and corrected them likewise. That changed their energies by 0.00 eV at 0. DD-RSH-CAM wasn't run in that cell, and its energies at those charges are given the same changes. Any other charge takes the change of the nearest one that was repeated.", "The defect is neutral at every Fermi level, with no level found in the gap. No positive state was found to be stable in the gap. No negative state was found to be stable in the gap (though the crossing (0/−1) lies only 0.21 eV inside the conduction band).", "Counting from the valence-band top, the study from r²SCAN's energies, in HSE06's gap of 2.4 eV, has no level in the gap.", "At a charge of 0, it has 4 P at 2.51 Å, where In had 4 P at 2.52 Å.", "The defect's own relaxation in DD-RSH-CAM gained 0.01 eV at +2, 0.01 eV at 0, 0.01 eV at −1 and 0.01 eV at −2.", "Where Sc has a partly filled d or f shell, its levels are less sure, since its starting structures and spins come from semilocal functionals, and a hybrid too can misplace such a shell."]}, "run_times": ["HSE06 single point, with a search for lower states, in our DFT code (48 atoms): 54 s on 8 vCPUs (AMD EPYC).", "HSE06 relaxation, with a search for lower states, in our DFT code, 5 runs (48 atoms): 34 to 405 s each on 8 vCPUs (AMD EPYC, Intel Xeon).", "HSE06 band edges of the host in our DFT code, 2 runs (8 atoms): 5 to 9 s each on 16 vCPUs (AMD EPYC).", "HSE06 relaxation of the host's own cell in our DFT code (8 atoms): 13 s on 8 vCPUs (AMD EPYC).", "DD-RSH-CAM single point, with a search for lower states, in our DFT code (48 atoms): 67 s on 8 vCPUs (AMD EPYC).", "DD-RSH-CAM relaxation, with a search for lower states, in our DFT code, 5 runs (48 atoms): 33 to 251 s each on 8 vCPUs (AMD EPYC, Intel Xeon).", "DD-RSH-CAM band edges of the host in our DFT code, 2 runs (8 atoms): 6 to 10 s each on 16 vCPUs (AMD EPYC).", "DD-RSH-CAM relaxation of the host's own cell in our DFT code (8 atoms): 36 s on 8 vCPUs (Intel Xeon).", "HSE06 single point of a reference in our DFT code, 2 runs (1 to 2 atoms): 15 to 18 s each on 8 vCPUs (AMD EPYC).", "r²SCAN single point, with a search for lower states, in our DFT code, 2 runs (48 atoms): 22 to 77 s each on 8 vCPUs (AMD EPYC, Intel Xeon).", "r²SCAN single point of a reference in our DFT code, 2 runs (1 to 2 atoms): 4 to 7 s each on 8 vCPUs (AMD EPYC)."]}